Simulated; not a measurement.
{"formula": "Ba2In4GaAl3", "space_group": "P-4m2", "property": "Bader charges", "method": {"name": "r²SCAN, with Bader's analysis of the density", "program": "our DFT code", "known_error": "In our tests on over 100 crystals, our DFT code's and VASP's mean charges of an element differed by 0.01 e in the median, and by about 0.3 e at most, in perchlorates, where our DFT code's match a calculation with all the electrons."}, "notes": ["Sites are numbered by element in the order of the structure's list, and are given only where an element's atoms differ by 0.05 e or more.", "A Bader charge is not an oxidation state: in a salt it's usually smaller, and in an alloy it also counts how the atoms share the space.", "Our own script averages the atoms' charges, and gives any maximum of the density on a bond between two like atoms of a non-metal or metalloid to those atoms.", "Electrons between the atoms, as in an electride, count as an atom's unless the density has a maximum there."], "structure": {"cell": {"a": 4.804, "c": 11.556}, "sites": [["Ba", "2g", 0, 0.5, 0.2541], ["In", "1a", 0, 0, 0], ["In", "1b", 0.5, 0.5, 0], ["In", "2g", 0, 0.5, 0.6293], ["Ga", "1c", 0.5, 0.5, 0.5], ["Al", "1d", 0, 0, 0.5], ["Al", "2g", 0, 0.5, 0.8663]], "relaxed_in": "r²SCAN", "starting_structure": "a calculated one from the Alexandria database"}, "values": {"mean_charges_e": {"Ba": 1.23, "In": -0.75, "Ga": -0.33, "Al": 0.29}, "charges_of_unlike_sites_e": {"In1": -0.66, "In2": -0.66, "In3": -0.85}, "mean_basin_volumes_Å3": {"Ba": 28.4, "In": 31.0, "Ga": 24.1, "Al": 20.6}}, "ground_state": {"method": "r²SCAN", "program": "our DFT code", "energy_above_hull_meV_per_atom": 37, "magnetic_order": "none"}, "repeats": [{"of": "Bader's analysis", "report": ["The program critic2 divided VASP's r²SCAN density of our DFT code's structure among the atoms by Bader's method.", "Bader charges, in e, as each element's mean: Ba +1.22, In −0.77, Ga −0.33 and Al +0.32.", "Where an element's atoms differ, their charges by site are: In1 −0.67, In2 −0.67 and In3 −0.87."]}], "run_times": {"this_property": ["Our DFT code, r²SCAN single point with Bader charges (10 atoms, 384 k-points): 33 s on 4 vCPUs (AMD EPYC)."]}}